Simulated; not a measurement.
{"formula": "Rb3Bi2InS6", "space_group": "C2/m", "property": "band gap", "method": {"name": "HSE06, without phonons or spin–orbit coupling, but for the values that name the coupling", "program": "dft", "known_error": "In our tests on 56 compounds of Tl, Pb or Bi, HSE06 without spin–orbit coupling missed the measured gap by 0.5 eV on average, and was usually too wide."}, "notes": ["The change that spin–orbit coupling makes to the gap is from HSE06 made self-consistent with it.", "In our tests on 16 gaps under 4 eV, HSE06 with the coupling was 0.2 eV narrower than measured on average, and it can be 1 eV narrower in an ionic crystal.", "Coordinates of k are in the reciprocal axes of the conventional cell."], "structure": {"cell": {"a": 7.048, "b": 12.198, "c": 7.975, "beta": 107.18}, "sites": [["Rb", "2a", 0, 0, 0], ["Rb", "4g", 0, 0.3276, 0], ["Bi", "4h", 0, 0.166, 0.5], ["In", "2d", 0, 0.5, 0.5], ["S", "4i", 0.2503, 0, 0.6988], ["S", "8j", 0.2232, 0.342, 0.696]], "relaxed_in": "r²SCAN+rVV10", "starting_structure": "a calculated one from the Alexandria database"}, "values": {"band_gap_eV": 2.4, "gap_type": "indirect, but nearly direct", "valence_top_at": "zone-boundary point k = (0, 1, 0.5)", "conduction_bottom_at": "zone-boundary point k = (0, 0, 0.5)", "least_direct_gap_eV": 2.43, "least_direct_gap_at": "zone-boundary point k = (0, 0, 0.5)", "band_gap_with_spin_orbit_eV": 1.89, "least_direct_gap_with_spin_orbit_eV": 1.91}, "ground_state": {"method": "r²SCAN+rVV10", "program": "dft", "energy_above_hull_meV_per_atom": 26, "band_gap_eV": 2.04, "band_gap_with_spin_orbit_eV": 1.55, "magnetic_order": "none"}, "run_times": {"this_property": ["HSE06 single point with band energies, 2 runs (12 atoms): 12 s (18 k-points, bands at 1 k-point) and 21 s (30 k-points, bands at 6 k-points) on 16 vCPUs (Intel Xeon).", "HSE06+SOC single point with band energies (12 atoms, 18 k-points, bands at 1 k-point): 77 s on 16 vCPUs (Intel Xeon).", "Together these used 29 vCPU-minutes."]}}